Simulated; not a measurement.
{"formula": "MnRh4CuGa2", "space_group": "P4/mmm", "property": "magnetic ground state among collinear orders", "method": {"name": "r²SCAN", "program": "dft", "known_error": "On metals of V to Ni other than oxides and halides in our tests, it told rightly whether a magnet has a net moment or is an antiferromagnet in 82 of 96, made strong magnets' net moments 14% too large on average, and gave moments to 13 of 22 that have no magnetic order. Its competing phases and elements may have used any of our builds. Put on one zero, their energies agreed within 0.13 meV per atom in nine of ten, but about one magnetic run in fifty ended in another state."}, "notes": ["The moments are spins alone, and a site's is that within a sphere whose radius is about 0.4 of its atom's shortest bond.", "Plain r²SCAN's moments in the antiferromagnetic metals that we tested were about right where the measured ones are large, but 1 to 2 μB too high where those are about 2 μB or less. Plain r²SCAN also gives moments, small or large, to many metals that have no magnetic order."], "caution": "Some of these results are doubtful; see the notes after them.", "structure": {"cell": {"a": 4.225, "c": 5.976}, "sites": [["Mn", "1a", 0, 0, 0], ["Rh", "4i", 0, 0.5, 0.2522], ["Cu", "1d", 0.5, 0.5, 0.5], ["Ga", "1b", 0, 0, 0.5], ["Ga", "1c", 0.5, 0.5, 0]], "relaxed_in": "r²SCAN", "starting_structure": "a calculated one from the Open Quantum Materials Database"}, "values": {"magnetic_order": "antiferromagnetic", "kind_of_order_is_decided_in_this_method": true, "net_moment_μB_per_formula_unit": 0.0, "site_moments_μB": {"Mn": [3.79, -3.79], "Rh": [0.12, -0.12, 0.0]}, "list_of_orders": [{"order": "the ground state's order (spins opposed in half of the Mn–Mn pairs at 4.23 Å and all at 5.98 Å)", "energy_meV_per_magnetic_atom": -78}, {"order": "spins opposed in half of the Mn–Mn pairs at 4.23 Å and 2/3 at 5.98 Å", "energy_meV_per_magnetic_atom": -40}, {"order": "spins opposed in none of the Mn–Mn pairs at 4.23 Å and 1/3 at 5.98 Å", "energy_meV_per_magnetic_atom": -36}, {"order": "parallel spins", "energy_meV_per_magnetic_atom": 0}, {"order": "spins opposed in all of the Mn–Mn pairs at 4.23 Å and none at 5.98 Å", "energy_meV_per_magnetic_atom": 10.6}]}, "ground_state": {"method": "r²SCAN", "program": "dft", "energy_above_hull_meV_per_atom": 0}, "notes_on_the_results": {"notes": ["By their coarse meshes of k-points, the list's energies can be several meV off.", "Spins are opposed in half of the Mn–Mn pairs at 4.23 Å and in all at 5.98 Å. The spins form alternating (101) layers, 3.4 Å apart.", "This is the lowest state found from six collinear starts. The list's distances and energies, per Mn, are from rougher runs with fewer k-points, on the structure relaxed from parallel spins. With the two compared states relaxed and with the full k-points, this state lies 90 meV per Mn below parallel spins. The list leaves out further states, from +17.7 up."]}}